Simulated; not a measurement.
{"formula": "Sc3Zr3RhTe2", "space_group": "P-62m", "property": "orbital make-up of the electronic states", "method": {"name": "r²SCAN, with Löwdin's projections of the states", "program": "our DFT code", "known_error": "In our tests on 61 crystals, our DFT code and VASP agreed within 0.05 eV on a centre and 1 point on a share nine times in ten, but another choice of orbitals often changes a share by 10 to 60% of itself, and typically moves a centre by 0.1 eV, or by 0.3 for an early metal's d and 0.7 for a metal's p."}, "notes": ["Our DFT code projects the states on free atoms' orbitals, made orthogonal by Löwdin's method, and our own script averages over energy, so counts and shares are approximate.", "A shell's centre is the mean energy of the middle 80% of its filled states, over all its element's atoms, and its marks are the means around their 10% and 90% points. Its count includes its share of the bonds, so a formally empty shell has one too.", "Energies are from the Fermi level, and states are counted down to −12 eV, or −17 for Sc 3d, Zr 4d, Te 5s and Te 5p. A shell may have gaps between its marks, so its centre is a mean and needn't be a level. Weight in a distant band can pull a mark far out, and the centre too.", "Densities of states are of both spins, and are converged to about 5%, except beside narrow peaks and in dips. Those at the Fermi level are averaged over about 0.1 eV, so beside a steep edge they take in its tail.", "The rest of the states lies in shells that aren't named, such as most elements' outer s, or in no orbital, as between the atoms. Most metals' empty p shells aren't projected on, so their neighbours' counts and shares take in part of that weight.", "The d shell of Sc is wide enough to take in part of the neighbours' states, so its weight in the filled states and at the Fermi level can be too high.", "These states are calculated without spin–orbit coupling, which would split Te 5p."], "structure": {"cell": {"a": 7.876, "c": 3.687}, "sites": [["Sc", "3f", 0.3998, 0, 0], ["Zr", "3g", 0.7544, 0, 0.5], ["Rh", "1a", 0, 0, 0], ["Te", "2d", "1/3", "2/3", 0.5]], "relaxed_in": "r²SCAN", "starting_structure": "a calculated one from the Open Quantum Materials Database"}, "values": {"filled_shells": {"Sc 3d": {"electrons_per_atom": 1.9, "centre_eV": -1.52, "lower_mark_eV": -5.3, "upper_mark_eV": -0.2}, "Zr 4d": {"electrons_per_atom": 3.2, "centre_eV": -1.74, "lower_mark_eV": -4.5, "upper_mark_eV": -0.3}, "Rh 4d": {"electrons_per_atom": 8.2, "centre_eV": -3.31, "lower_mark_eV": -3.9, "upper_mark_eV": -2.2}, "Te 5s": {"electrons_per_atom": 1.7, "centre_eV": -12.75, "lower_mark_eV": -13.2, "upper_mark_eV": -10.9}, "Te 5p": {"electrons_per_atom": 4.4, "centre_eV": -4.63, "lower_mark_eV": -5.9, "upper_mark_eV": -2.4}}, "states_at_the_fermi_level_per_eV_per_atom": 0.66, "mean_states_per_eV_per_atom_in_ranges_from_the_fermi_level": {"−1.5 to 0 eV": 0.91, "−0.3 to 0 eV": 0.86, "0 to 0.3 eV": 0.64, "0 to 1.5 eV": 0.78}, "shares_at_the_fermi_level_percent": {"Zr 4d": 45, "Sc 3d": 38, "Rh 4d": 4, "Te 5p": 2, "the rest": 11}, "states_at_the_fermi_level_per_eV_per_atom_of_its_element": {"Sc 3d": 0.76, "Zr 4d": 0.9, "Rh 4d": 0.24, "Te 5s": 0.004, "Te 5p": 0.06}}, "ground_state": {"method": "r²SCAN", "program": "our DFT code", "energy_above_hull_meV_per_atom": 34, "magnetic_order": "none"}, "notes_on_the_results": {"notes": ["Within 1.5 eV of the Fermi level the density of states, per eV and atom and averaged over about 0.1 eV, is highest (1.45) at −0.35 eV. It stays above half of that from −1.18 to −0.08 eV. Within 1.5 eV of the Fermi level it is lowest (0.47) at the lower end of that range."]}, "run_times": {"this_property": ["Our DFT code, r²SCAN single point with density of states (9 atoms, 250 k-points, 1,800-point k-mesh for the density of states): 26 s on 16 vCPUs (AMD EPYC)."]}}